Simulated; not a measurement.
{"formula": "Re2N", "space_group": "P6_3/mmc", "property": "surface energy and work function", "of": {"face": "(1 0 -1 1)", "terminations": ["Re, with Re at 0.29 Å beneath it as cut", "Re, with N at 0.45 Å beneath it as cut"]}, "method": {"name": "r²SCAN on a slab", "program": "dft", "known_error": "In our r²SCAN tests, work functions were 0.2 eV too low on average and up to 0.7 (37 faces of 16 crystals), and five elements' mean surface energies within 21% of measurement; compounds' are untested."}, "notes": ["The surface stress is rough: in our test on one face of a metal, it went from 0.8 to 1.9 N/m with the mesh and the thickness.", "The cut breaks 38.3 Re–Re (2.64 to 2.84 Å) and 17.4 Re–N (2.17 Å) bonds per nm², for the two new faces together.", "The slab's two sides differ, so its energy and stress are their means, and any pair of numbers is in the order of the terminations.", "The slab is bare and stoichiometric. A learned potential (PET-OMat) chose its cut and starting positions, from which r²SCAN relaxed it, with its middle held. A reconstruction may have been missed, and no other thickness was tried.", "The values leave out spin–orbit coupling."], "values": {"mean_surface_energy_J_per_m2": 2.94, "work_function_eV": [5.17, 5.17], "mean_tensile_surface_stress_averaged_over_directions_N_per_m": 4.4, "outer_atoms_move_out_from_slab_middle_A": [{"Re": -0.07}, {"Re": -0.19}]}, "structure": {"cell": {"a": 2.839, "c": 9.808}, "sites": [["Re", "4f", "1/3", "2/3", 0.6054], ["N", "2c", "1/3", "2/3", 0.25]], "relaxed_in": "r²SCAN", "starting_structure": "a calculated one from the Materials Project", "slab": {"atoms": 30, "thickness_A": 11.9, "surface_cell": {"a": 2.84, "b": 10.21, "gamma": 82.0}}}, "ground_state": {"method": "r²SCAN", "program": "dft", "energy_above_hull_meV_per_atom": 41, "magnetic_order": "none"}, "run_times": {"this_property": ["The learned potential PET-OMat, first guess at the structure, which DFT may not use (6 atoms): 7 s on 4 vCPUs (AMD EPYC).", "The learned potential PET-OMat, screening and relaxations of candidate slabs, 3 runs (at most 112 atoms): from 67 s (1 face) to 97 s (13 faces) on 16 vCPUs (AMD EPYC), summing to 3.9 min.", "r²SCAN relaxation in a fixed cell (24 atoms, 104 k-points, cell with vacuum, 7 steps): 2.1 min on 4 vCPUs (AMD EPYC 9R45).", "r²SCAN single point, 2 runs: 29 s (12 atoms, 1,540 k-points) and 2.6 min (24 atoms, 220 k-points, cell with vacuum) on 4 vCPUs (Intel Xeon).", "r²SCAN relaxation in a fixed cell, 2 runs (30 atoms, 52 k-points, cell with vacuum): 17 s (5 steps) and 3.5 min (7 steps) on 16 vCPUs.", "r²SCAN single point, 2 runs (30 atoms, 120 k-points, cell with vacuum): 25 to 57 s each on 16 vCPUs (AMD EPYC).", "r²SCAN single point, 2 runs (6 atoms): 39 s (3,240 k-points) and 59 s (3,360 k-points) on 4 vCPUs (AMD EPYC).", "Together these used 2.9 vCPU-hours.", "These runs were for 3 cuts of its faces together."]}}